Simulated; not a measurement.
{"formula": "La2CuTi3O10", "space_group": "I-4m2", "property": "electric field gradients and quadrupole couplings", "method": {"name": "r²SCAN+U (U = 3 eV on Cu and 1.4 eV on Ti)", "program": "dft", "known_error": "In our tests on 74 crystals, none a known magnet or with a U, 83 quadrupole couplings lay typically 10% from the measured ones, but small ones can be far off, and in four salts with nearly degenerate d orbitals Fe's Mössbauer splittings were mostly 1.6 to 3 times too large."}, "notes": ["The gradients are for atoms at rest. Vzz is the tensor's principal value of largest size. A coupling is the size of eQVzz/h, for the isotope's tabulated quadrupole moment Q (Stone, IAEA, INDC(NDS)-0833, 2021). A site's number counts its element's sites in the structure's order.", "The gradients are those of the magnetic state, whose order, uneven filling of the orbitals or slight distortion can give a site a gradient or an asymmetry that the structure's symmetry forbids. Where it makes a site's atoms differ, the largest is given. An NQR line leaves out the hyperfine field of that order, which would split it.", "The remaining notes are on the crystal's structure and ground state.", "In our tests on ten oxides and oxychlorides of divalent Cu, the gap in r²SCAN with a U missed measured ones by 0.4 eV on average, and was from 1.0 too narrow to 0.4 too wide.", "r²SCAN+U can choose the wrong magnetic order, or give one to a crystal that really has none."], "caution": "Some of these results are doubtful; see the notes after them.", "values": {"sites": {"La": {"Vzz_1e21_V_per_m2": -3.38, "asymmetry": 0.21, "isotope": "139La", "quadrupole_coupling_size_MHz": 16.8, "highest_NQR_line_MHz": 3.59}, "Cu": {"Vzz_1e21_V_per_m2": -16.8, "asymmetry": 0.0, "Vzz_axis": "along c", "isotope": "63Cu", "quadrupole_coupling_size_MHz": 89.6, "highest_NQR_line_MHz": 44.8}, "Ti1": {"Vzz_1e21_V_per_m2": -0.36, "asymmetry": 0.0, "isotope": "49Ti", "quadrupole_coupling_size_MHz": 2.18, "highest_NQR_line_MHz": 0.466}, "Ti2": {"Vzz_1e21_V_per_m2": 0.23, "asymmetry": 0.99, "isotope": "49Ti", "quadrupole_coupling_size_MHz": 1.38, "highest_NQR_line_MHz": 0.265}, "O1": {"Vzz_1e21_V_per_m2": -0.163, "asymmetry": 0.39, "isotope": "17O", "quadrupole_coupling_size_MHz": 0.101, "highest_NQR_line_MHz": 0.029}, "O2": {"Vzz_1e21_V_per_m2": 7.06, "asymmetry": 0.59, "isotope": "17O", "quadrupole_coupling_size_MHz": 4.37, "highest_NQR_line_MHz": 1.24}, "O3": {"Vzz_1e21_V_per_m2": -0.32, "asymmetry": 0.42, "isotope": "17O", "quadrupole_coupling_size_MHz": 0.2, "highest_NQR_line_MHz": 0.058}, "O4": {"Vzz_1e21_V_per_m2": 1.89, "asymmetry": 0.8, "isotope": "17O", "quadrupole_coupling_size_MHz": 1.17, "highest_NQR_line_MHz": 0.32}, "O5": {"Vzz_1e21_V_per_m2": 3.02, "asymmetry": 0.44, "isotope": "17O", "quadrupole_coupling_size_MHz": 1.87, "highest_NQR_line_MHz": 0.541}}}, "structure": {"cell": {"a": 3.836, "c": 26.202}, "sites": [["La", "4e", 0, 0, 0.4175], ["Cu", "2c", 0, 0.5, 0.25], ["Ti", "2a", 0, 0, 0], ["Ti", "4e", 0, 0, 0.1613], ["O", "4e", 0, 0, 0.0739], ["O", "4e", 0, 0, 0.2296], ["O", "4f", 0, 0.5, 0.0008], ["O", "4f", 0, 0.5, 0.147], ["O", "4f", 0, 0.5, 0.6434]], "relaxed_in": "r²SCAN+U (U = 3 eV on Cu and 1.4 eV on Ti)", "starting_structure": "a calculated one from the Materials Project"}, "ground_state": {"method": "r²SCAN+U", "program": "dft", "energy_above_hull_meV_per_atom": 56, "magnetic_order": "antiferromagnetic"}, "notes_on_the_results": {"notes": ["By Löwdin's projections, Cu's d orbitals hold 9.25 electrons, and dxy + dx²−y² − (dxz + dyz)/2 − dz² is −0.67, with z along the axis of Vzz. These counts move charge from anions to cations, so they compare only between sites with like neighbours, and to about 0.03 electron. A positive imbalance makes Vzz more positive, but uneven p orbitals, which aren't counted, often outweigh it.", "Where the asymmetry is near 1, Vzz's sign and axis say little.", "The remaining notes are on the crystal's structure and ground state.", "The electrons with a U may settle in several states, and this is the lowest that a search found in this cell."]}, "run_times": {"this_property": ["r²SCAN+U single point with electric field gradients (32 atoms, 100 k-points, spin-polarised): 46 s on 16 vCPUs (AMD EPYC).", "r²SCAN+U single point (32 atoms, 100 k-points, spin-polarised): 60 s on 16 vCPUs (AMD EPYC).", "Together these used 28 vCPU-minutes."]}}